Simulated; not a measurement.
{"formula": "Ba2CaTeO6", "space_group": "Fm-3m", "property": "Seebeck coefficient against doping and temperature", "of": {"carriers": "electrons"}, "method": {"name": "Boltzmann equation at a constant relaxation time, on HSE06's bands with spin–orbit coupling, as our own script fitted them to its levels and r²SCAN's", "program": "The DFT code and BoltzTraP2 26.3.1"}, "notes": ["BoltzTraP2 interpolated the bands from 66 k-points that symmetry leaves distinct, and misses further points near the edges by about 1 meV.", "Each mass is that of one parabolic band with as many electrons and the same conductivity or Seebeck coefficient.", "While one sign of carrier conducts, the coefficient depends on how the relaxation time changes with energy, and not on its length. The second set of values has scattering in proportion to the density of states, which in doped crystals missed measurements by more, nearly always falling short, and sometimes had the wrong sign.", "The highest power factor is sought among the dopings of 10¹⁷ to 10²¹ per cm³ that give the coefficient the carriers' own sign, and leave the Fermi level within 0.5 eV of the gap.", "Doping only moves the Fermi level in the static crystal's bands, which is crude at 10²¹ per cm³. Phonon drag and polarons are left out, and whether the crystal can be so doped or so heated isn't calculated.", "The remaining notes are on the crystal's structure and ground state.", "The gap in r²SCAN is typically 20 to 30% too narrow, by our tests."], "caution": "Some of these results are doubtful; see the notes after them.", "values": {"net_doping_per_cm3": [1e+18, 1e+19, 1e+20, 1e+21], "seebeck_coefficient_microvolt_per_K": {"300 K": [-390, -201, -63, null], "600 K": [-481, -286, -116, null], "900 K": [-536, -340, -159, null]}, "seebeck_coefficient_with_scattering_by_density_of_states_microvolt_per_K": {"300 K": [-339, -157, -36, null], "600 K": [-429, -236, -74, null], "900 K": [-480, -284, -106, null]}, "conductivity_over_relaxation_time_1e18_per_ohm_m_s": {"300 K": [0.061, 0.6, 5.6, null], "600 K": [0.058, 0.57, 5.4, null], "900 K": [0.055, 0.54, 5.1, null]}, "fermi_level_above_the_conduction_band_bottom_eV": {"300 K": [-0.05, 0.02, 0.16, null], "600 K": [-0.16, -0.03, 0.15, null], "900 K": [-0.29, -0.11, 0.12, null]}, "conductivity_mass_in_electron_masses": {"300 K": [0.46, 0.47, 0.51, null], "600 K": [0.49, 0.49, 0.52, null], "900 K": [0.52, 0.52, 0.55, null]}, "seebeck_mass_in_electron_masses": {"300 K": [0.45, 0.45, 0.46, null], "600 K": [0.45, 0.46, 0.46, null], "900 K": [0.46, 0.47, 0.48, null]}, "highest_power_factor_over_relaxation_time_1e10_W_per_m_K2_s": {"300 K": 2.7, "600 K": 7.3, "900 K": 13}, "doping_at_that_power_factor_per_cm3": {"300 K": 3e+19, "600 K": 7e+19, "900 K": 1e+20}, "seebeck_coefficient_at_that_power_factor_microvolt_per_K": {"300 K": -130, "600 K": -137, "900 K": -138}, "gap_of_these_bands_eV": 5.22}, "structure": {"cell": {"a": 8.409}, "sites": [["Ba", "8c", 0.25, 0.25, 0.25], ["Ca", "4a", 0, 0, 0], ["Te", "4b", 0.5, 0.5, 0.5], ["O", "24e", 0.2705, 0, 0]], "relaxed_in": "r²SCAN", "starting_structure": "a calculated one from the Materials Project"}, "ground_state": {"method": "r²SCAN", "program": "dft", "energy_above_hull_meV_per_atom": 0, "magnetic_order": "none"}, "notes_on_the_results": {"notes": ["The bands are r²SCAN's, corrected by a fit to HSE06's own levels at 51 k-points. Near the edges the fit misses a point that is left out of it by about 1 meV, on average.", "The bands have a gap of 5.22 eV, against a gap of 4.18 eV in r²SCAN with spin–orbit coupling.", "Within 0.3 eV of their bottom, the conduction bands have minima at Γ (one valley).", "A null Seebeck coefficient at one doping is where the Fermi level would lie over 0.5 eV beyond the gap, which wasn't calculated."], "on_the_method": {"known_error": "In our only tests with gaps over 1 eV in r²SCAN, on three oxides and TiCoSb, whose gaps reach 2.2 eV, it fell short of all 14 measured coefficients, typically by a third."}}, "run_times": {"this_property": ["r²SCAN+SOC single point with band energies, 2 runs (10 atoms, 4×4×4 k-mesh): 8 s (bands at 20 k-points) and 15 s (bands at 63 k-points) on 16 vCPUs (AMD EPYC).", "r²SCAN+SOC single point with band energies, 2 runs (10 atoms, 4×4×4 k-mesh): 9 s (bands at 4 k-points) and 12 s (bands at 7 k-points) on 4 vCPUs (AMD EPYC).", "Gaussian-process model of a hybrid's correction to the bands, 3 runs: 1 to 2 s each on 4 vCPUs (Intel Xeon), summing to 4 s.", "HSE06+SOC single point with band energies, 2 runs (10 atoms, 3×3×3 k-mesh, light settings): 59 s (bands at 20 k-points) and 85 s (bands at 27 k-points) on 16 vCPUs (AMD EPYC).", "BoltzTraP2, band interpolation and Boltzmann transport (10 atoms, 12 bands, 66 irreducible k-points): 5 s on 4 vCPUs (Intel Xeon).", "BoltzTraP2, band interpolation and search for valleys (10 atoms, 12 bands, 66 irreducible k-points): 2 s on 4 vCPUs (Intel Xeon).", "Together these used 47 vCPU-minutes."]}}